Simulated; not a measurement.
{"formula": "Zn4Si2O7(OH)2·H2O", "space_group": "Imm2", "property": "dielectric response", "method": {"name": "r²SCAN perturbation theory, at 0 K", "program": "dft"}, "notes": ["Harmonic stretches of bonds to H lie several per cent above the real ones.", "Any group that turns in the real crystal, and would add to the static permittivity, is held here in one orientation.", "The indices and the reflectance, at normal incidence, hold well below the gap and above the vibrations, and the polarisability is by Clausius and Mossotti's relation. A single permittivity is a mean over directions, and the single index and the reflectance follow from the mean electronic permittivity. The principal indices are listed lowest first, and the birefringence is their spread.", "Tensors have x along a and y in the plane of a and b, and a Born tensor is that of the atom at its site's listed position, with a row for each direction of the field. An element's sites are numbered in the structure's order.", "The listed frequencies are harmonic, at Γ and transverse, with each degenerate set given once. Stability away from Γ wasn't calculated.", "The static permittivity is for a cell that keeps its shape, so it leaves out any part from a piezoelectric strain.", "The remaining notes are on the crystal's structure and ground state.", "The gap in r²SCAN is typically 20 to 30% too narrow, by our tests."], "structure": {"cell": {"a": 8.423, "b": 10.719, "c": 5.089}, "sites": [["Zn", "8e", 0.2029, 0.1623, 0], ["H", "4c", 0.3778, 0, 0.1736], ["H", "4c", 0.411, 0, 0.6481], ["Si", "4d", 0, 0.1465, 0.507], ["O", "2a", 0, 0, 0.5937], ["O", "2b", 0, 0.5, 0.0269], ["O", "4c", 0.3042, 0, 0.0276], ["O", "4d", 0, 0.165, 0.191], ["O", "8e", 0.1599, 0.2061, 0.6343]], "relaxed_in": "r²SCAN", "starting_structure": "a measured one from the Crystallography Open Database"}, "values": {"static_permittivity": 5.82, "electronic_permittivity": 2.67, "ionic_permittivity": 3.14, "refractive_index": 1.64, "principal_refractive_indices": [1.625, 1.629, 1.651], "birefringence": 0.026, "reflectance_below_the_gap": 0.058, "electronic_polarisability_Å3_per_formula_unit": 19.6, "static_permittivity_tensor": [[5.48, 0, 0], [0, 6.62, 0], [0, 0, 5.35]], "electronic_permittivity_tensor": [[2.65, 0, 0], [0, 2.64, 0], [0, 0, 2.73]], "born_charges_e": [{"site": "Zn", "mean": 2.06, "tensor": [[2.02, 0.17, 0.02], [0.06, 2.06, -0.03], [-0.02, 0, 2.08]]}, {"site": "H1", "mean": 0.41, "tensor": [[0.48, 0, 0.13], [0, 0.26, 0], [0.13, 0, 0.49]]}, {"site": "H2", "mean": 0.47, "tensor": [[0.5, 0, -0.14], [0, 0.39, 0], [-0.15, 0, 0.51]]}, {"site": "Si", "mean": 3.12, "tensor": [[3.07, 0, 0], [0, 3.15, 0.1], [0, 0.16, 3.15]]}, {"site": "O1", "mean": -1.85, "tensor": [[-1.11, 0, 0], [0, -3.18, 0], [0, 0, -1.26]]}, {"site": "O2", "mean": -0.96, "tensor": [[-1.07, 0, 0], [0, -0.8, 0], [0, 0, -1.02]]}, {"site": "O3", "mean": -1.36, "tensor": [[-1.24, 0, 0.04], [0, -1.73, 0], [-0.02, 0, -1.11]]}, {"site": "O4", "mean": -1.77, "tensor": [[-1.87, 0, 0], [0, -1.08, 0.09], [0, 0.03, -2.35]]}, {"site": "O5", "mean": -1.79, "tensor": [[-1.95, -0.58, -0.31], [-0.57, -1.56, 0.06], [-0.31, 0.08, -1.85]]}], "infrared_active_frequencies_cm-1": [67, 72, 106, 111, 131, 132, 138, 156, 165, 167, 189, 205, 216, 219, 231, 249, 275, 276, 322, 362, 379, 394, 430, 434, 454, 520, 553, 556, 566, 574, 601, 609, 672, 766, 861, 929, 935, 938, 941, 999, 1085, 1662, 3643, 3682, 3698, 3725], "permittivity_that_each_adds": [0.05, 0.29, 0.08, 0.09, 0.0, 0.16, 0.02, 0.01, 0.12, 0.01, 0.02, 0.01, 0.1, 0.22, 0.03, 0.33, 0.06, 0.3, 0.03, 0.0, 0.1, 0.01, 0.14, 0.02, 0.02, 0.04, 0.11, 0.04, 0.15, 0.11, 0.01, 0.01, 0.03, 0.02, 0.06, 0.13, 0.0, 0.12, 0.02, 0.01, 0.04, 0.01, 0.0, 0.0, 0.0, 0.0], "other_optical_frequencies_cm-1": [80, 122, 133, 169, 341, 391, 507, 519, 593, 926, 984], "highest_polar_longitudinal_frequency_cm-1": 3727}, "measured": ["Measured: refractive index 1.62 (hemimorphite, at 589 nm, single value).", "Measured: size of the birefringence 0.022 (hemimorphite, at 589 nm)."], "ground_state": {"method": "r²SCAN", "program": "dft", "energy_above_hull_meV_per_atom": 14, "magnetic_order": "none"}, "notes_on_the_results": {"notes": ["Of the 3.14 that the ions add to the mean permittivity, 0.33 comes from the vibration at 249 cm⁻¹ (kinetic energy 53% O and 39% Zn), 0.30 from that at 276 cm⁻¹ (63% O and 30% Zn) and 0.29 from that at 72 cm⁻¹ (91% O). The polar vibrations' mean frequency, weighted by what each adds and taken over inverse squares, is 168 cm⁻¹. That leaves out those under 72 cm⁻¹, which together add only 0.05.", "The lowest optical vibration's kinetic energy is 80% O and 17% H, and the highest one's 94% H."], "on_the_method": {"known_error": "In our tests against measurements, in r²SCAN, electronic permittivities of main-group and closed-shell compounds were typically 4% too high (65 crystals), and static ones under 20 were 4% off (85, mostly measured at room temperature), but no tested crystal was molecular or hydrogen-bonded."}}, "run_times": {"this_property": ["r²SCAN DFPT Γ-point phonons, permittivity and Born charges with their ground state (20 atoms, 45 k-points, further k-points of its own for the field's response): 1.9 min on 4 vCPUs (Intel Xeon 6975P-C)."]}}